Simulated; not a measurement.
{"formula": "Ag2PdP2O7", "space_group": "C2/c", "property": "phonon spectrum", "method": {"name": "harmonic phonons by finite displacements in r²SCAN", "program": "The DFT code for the forces and phonopy 4.13 for the interpolation, with our own scripts for the force constants and sums", "known_error": "In our tests of r²SCAN on insulators without moments, the highest optical frequency at Γ, without any longitudinal shift, was typically 1.3% from the measured one (91 crystals) and the entropy at 298 K 1.2% (62), with nine in ten within about 6 and 4%, but one soft polar mode was 30% too low."}, "notes": ["The force constants are from frozen waves at 6 distinct wavevectors, on a superlattice that is at least 11 Å across.", "The LO–TO splitting is from Born charges and ε∞ found by perturbation theory with r²SCAN.", "The optical frequencies at Γ are without the shift of the longitudinal modes.", "The sums over the modes are given whether or not the crystal survives to each temperature, and leave out anharmonicity and thermal expansion.", "An instability between the calculated wavevectors could be missed, as could a weak one to a uniform strain.", "The Debye temperature is that of a Debye spectrum with the same mean frequency, and can lie far from the usual one, which rests on the sound waves.", "Wavevectors q are in the reciprocal axes of the conventional cell.", "The remaining notes are on the crystal's structure and ground state.", "r²SCAN puts Cu's and Ag's filled d levels too high, so such a compound's gap is typically 0.8 to 1.5 eV too narrow, and can close."], "caution": "Some of these results are doubtful; see the notes after them.", "structure": {"cell": {"a": 16.272, "b": 5.554, "c": 8.56, "beta": 120.67}, "sites": [["Ag", "8f", 0.2435, 0.2056, 0.291], ["Pd", "4a", 0, 0, 0], ["P", "8f", 0.1023, 0.3429, 0.849], ["O", "4e", 0, 0.5245, 0.25], ["O", "8f", 0.1061, 0.1908, 0.003], ["O", "8f", 0.1068, 0.1918, 0.7028], ["O", "8f", 0.1792, 0.4692, 0.424]], "relaxed_in": "r²SCAN", "starting_structure": "a measured one from the Crystallography Open Database"}, "values": {"has_imaginary_modes": null, "highest_frequency_cm-1": 1185, "optical_frequencies_at_gamma_cm-1": [19, 38, 46, 55, 57, 59, 64, 81, 91, 92, 95, 102, 109, 110, 111, 124, 133, 137, 155, 159, 164, 180, 190, 213, 227, 240, 254, 262, 276, 284, 301, 302, 310, 324, 334, 371, 381, 394, 418, 421, 445, 464, 468, 511, 519, 546, 558, 576, 580, 594, 610, 622, 623, 743, 748, 898, 904, 973, 974, 999, 999, 1016, 1017, 1018, 1100, 1128, 1145, 1145, 1163], "highest_longitudinal_frequency_at_gamma_cm-1": 1183, "frequencies_at_zone_boundary_cm-1": {"q = (1, 0, 0)": [8, 17, 39, 42, 47, 52, 57, 71, 75, 84, 87, 89, 95, 102, 108, 109, 115, 117, 124, 127, 129, 139, 148, 160, 181, 188, 218, 228, 246, 254, 256, 275, 282, 295, 301, 316, 326, 336, 371, 388, 391, 416, 426, 444, 462, 474, 509, 522, 545, 556, 573, 592, 595, 620, 624, 626, 746, 747, 901, 910, 971, 988, 999, 1001, 1010, 1018, 1019, 1116, 1130, 1157, 1159, 1166], "q = (0, 0, 1/2)": [14, 14, 36, 36, 46, 46, 70, 70, 80, 80, 85, 85, 92, 92, 111, 111, 114, 114, 122, 122, 142, 142, 152, 152, 185, 185, 217, 217, 248, 248, 281, 281, 293, 293, 298, 298, 329, 329, 381, 381, 419, 419, 420, 420, 468, 468, 518, 518, 555, 555, 578, 578, 610, 610, 622, 622, 745, 745, 904, 904, 974, 974, 1006, 1006, 1016, 1016, 1080, 1080, 1145, 1145, 1158, 1158], "q = (1, 0, 1/2)": [24, 24, 31, 31, 50, 50, 66, 66, 80, 80, 83, 83, 85, 85, 97, 97, 119, 119, 124, 124, 150, 150, 156, 156, 191, 191, 214, 214, 250, 250, 280, 280, 293, 293, 302, 302, 322, 322, 379, 379, 417, 417, 424, 424, 468, 468, 517, 517, 554, 554, 581, 581, 607, 607, 624, 624, 746, 746, 904, 904, 974, 974, 1006, 1006, 1016, 1016, 1080, 1080, 1143, 1143, 1159, 1159], "q = (1/2, 1/2, 0)": [28, 39, 42, 51, 52, 56, 58, 65, 72, 75, 77, 86, 88, 95, 102, 109, 113, 121, 122, 127, 131, 145, 157, 170, 174, 183, 218, 225, 242, 255, 273, 275, 280, 289, 302, 315, 323, 330, 365, 389, 394, 416, 425, 445, 464, 475, 514, 515, 554, 560, 568, 586, 593, 599, 623, 625, 747, 747, 897, 906, 973, 975, 1004, 1005, 1006, 1022, 1031, 1094, 1134, 1135, 1162, 1184], "q = (1/2, 1/2, 1/2)": [29, 36, 40, 54, 56, 58, 61, 65, 69, 78, 85, 89, 90, 95, 101, 103, 113, 118, 125, 129, 136, 147, 150, 155, 187, 193, 216, 220, 243, 245, 262, 273, 294, 296, 308, 308, 316, 327, 374, 377, 416, 418, 421, 423, 468, 471, 515, 517, 561, 562, 575, 584, 592, 596, 622, 624, 745, 749, 899, 903, 974, 975, 997, 999, 1014, 1016, 1066, 1067, 1128, 1152, 1156, 1182]}, "dispersion_cm-1": {"(ζ, 0, 0)": {"ζ = 0": [0, 0, 0, 19, 38, 46, 55, 57, 60, 64, 81, 91, 92, 101, 102, 110, 110, 111, 125, 133, 137, 159, 164, 167, 181, 190, 213, 227, 240, 254, 262, 276, 284, 301, 303, 310, 324, 334, 371, 381, 394, 418, 421, 445, 464, 473, 511, 519, 546, 558, 576, 581, 610, 622, 623, 623, 743, 748, 905, 910, 973, 986, 999, 999, 1016, 1017, 1018, 1100, 1145, 1145, 1163, 1163], "ζ = 1/2": [9, 22, 25, 35, 44, 49, 60, 61, 68, 75, 83, 93, 93, 96, 101, 106, 112, 114, 120, 134, 138, 154, 156, 160, 181, 189, 214, 227, 244, 254, 269, 270, 281, 298, 302, 313, 326, 334, 371, 385, 392, 417, 423, 445, 463, 474, 510, 520, 551, 551, 578, 581, 605, 621, 623, 625, 745, 747, 903, 910, 972, 987, 999, 1000, 1012, 1018, 1018, 1108, 1135, 1154, 1160, 1165], "ζ = 1": [8, 17, 39, 42, 47, 52, 57, 71, 75, 84, 87, 89, 95, 102, 108, 109, 115, 117, 124, 127, 129, 139, 148, 160, 181, 188, 218, 228, 246, 254, 256, 275, 282, 295, 301, 316, 326, 336, 371, 388, 391, 416, 426, 444, 462, 474, 509, 522, 545, 556, 573, 592, 595, 620, 624, 626, 746, 747, 901, 910, 971, 988, 999, 1001, 1010, 1018, 1019, 1116, 1130, 1157, 1159, 1166]}, "(0, ζ, 0)": {"ζ = 0": [0, 0, 0, 19, 46, 55, 56, 57, 59, 64, 81, 92, 95, 96, 102, 109, 110, 111, 124, 134, 138, 155, 159, 164, 180, 190, 213, 227, 240, 262, 263, 276, 284, 301, 302, 311, 324, 334, 371, 391, 394, 418, 421, 445, 464, 468, 511, 519, 546, 558, 576, 580, 594, 610, 623, 626, 747, 748, 898, 905, 973, 975, 999, 1016, 1017, 1018, 1028, 1100, 1128, 1145, 1163, 1183], "ζ = 1/2*": [27, 37, 41, 45, 48, 60, 64, 68, 72, 76, 78, 82, 88, 97, 102, 107, 111, 113, 124, 132, 136, 144, 157, 169, 174, 183, 218, 225, 242, 255, 273, 274, 279, 291, 301, 313, 324, 330, 365, 389, 394, 416, 425, 446, 464, 475, 513, 516, 553, 562, 565, 591, 591, 600, 623, 624, 745, 750, 897, 906, 973, 976, 1004, 1005, 1006, 1023, 1032, 1094, 1127, 1147, 1156, 1185], "ζ = 1": [8, 17, 39, 42, 47, 52, 57, 71, 75, 84, 87, 89, 95, 102, 108, 109, 115, 117, 124, 127, 129, 139, 148, 160, 181, 188, 218, 228, 246, 254, 256, 275, 282, 295, 301, 316, 326, 336, 371, 388, 391, 416, 426, 444, 462, 474, 509, 522, 545, 556, 573, 592, 595, 620, 624, 626, 746, 747, 901, 910, 971, 988, 999, 1001, 1010, 1018, 1019, 1116, 1130, 1157, 1159, 1166]}, "(0, 0, ζ)": {"ζ = 0": [0, 0, 0, 19, 38, 46, 55, 57, 60, 64, 81, 91, 92, 95, 102, 109, 110, 111, 125, 133, 137, 158, 159, 164, 181, 190, 213, 233, 240, 254, 262, 276, 284, 301, 303, 310, 327, 349, 371, 381, 394, 418, 421, 445, 464, 469, 516, 519, 546, 558, 576, 582, 608, 610, 622, 623, 743, 748, 901, 905, 973, 975, 999, 1016, 1017, 1018, 1067, 1100, 1145, 1145, 1148, 1163], "ζ = 1/4*": [10, 18, 25, 32, 49, 51, 51, 56, 68, 72, 84, 87, 98, 98, 103, 105, 107, 116, 120, 136, 141, 149, 155, 157, 185, 186, 215, 226, 243, 251, 271, 278, 286, 299, 300, 314, 315, 343, 375, 382, 402, 418, 420, 438, 466, 469, 516, 519, 549, 558, 576, 582, 609, 611, 621, 623, 743, 747, 902, 905, 974, 975, 1001, 1014, 1015, 1018, 1071, 1093, 1144, 1147, 1152, 1162], "ζ = 1/2": [14, 14, 36, 36, 46, 46, 70, 70, 80, 80, 85, 85, 92, 92, 111, 111, 114, 114, 122, 122, 142, 142, 152, 152, 185, 185, 217, 217, 248, 248, 281, 281, 293, 293, 298, 298, 329, 329, 381, 381, 419, 419, 420, 420, 468, 468, 518, 518, 555, 555, 578, 578, 610, 610, 622, 622, 745, 745, 904, 904, 974, 974, 1006, 1006, 1016, 1016, 1080, 1080, 1145, 1145, 1158, 1158]}}, "density_of_states": {"bin_width_cm-1": 100, "percent_of_modes": [20, 16, 11, 9, 8, 10, 4, 3, 1, 6, 7, 6]}, "mean_frequency_cm-1": 431, "mean_frequency_by_element_cm-1": {"Ag": 87, "Pd": 186, "P": 621, "O": 509}, "debye_temperature_of_the_mean_frequency_K": 826, "widest_gap_cm-1": 147, "branch_groups": [{"branches": 26, "range_cm-1": [0, 193], "kinetic_energy_percent": {"Ag": 45, "O": 32, "Pd": 15}}, {"branches": 2, "range_cm-1": [213, 233], "kinetic_energy_percent": {"O": 63, "Pd": 27}}, {"branches": 10, "range_cm-1": [240, 355], "kinetic_energy_percent": {"O": 76, "P": 13}}, {"branches": 6, "range_cm-1": [365, 446], "kinetic_energy_percent": {"O": 76, "P": 18}}, {"branches": 2, "range_cm-1": [462, 475], "kinetic_energy_percent": {"O": 58, "P": 41}}, {"branches": 2, "range_cm-1": [509, 522], "kinetic_energy_percent": {"O": 97}}, {"branches": 8, "range_cm-1": [545, 627], "kinetic_energy_percent": {"O": 78, "P": 19}}, {"branches": 2, "range_cm-1": [743, 750], "kinetic_energy_percent": {"O": 52, "P": 48}}, {"branches": 2, "range_cm-1": [897, 910], "kinetic_energy_percent": {"O": 80, "P": 20}}, {"branches": 2, "range_cm-1": [971, 988], "kinetic_energy_percent": {"O": 97}}, {"branches": 6, "range_cm-1": [997, 1116], "kinetic_energy_percent": {"O": 67, "P": 33}}, {"branches": 4, "range_cm-1": [1127, 1185], "kinetic_energy_percent": {"O": 59, "P": 41}}], "zero_point_energy_meV_per_atom": 80.1, "vibrational_free_energy_meV_per_atom": {"50 K": 79, "100 K": 76, "200 K": 63, "298 K": 43, "600 K": -52, "1000 K": -230}, "vibrational_entropy_J_per_K_mol_atoms": {"50 K": 3.6, "100 K": 8.5, "200 K": 16.5, "298 K": 22.8, "600 K": 36.7, "1000 K": 48.4}, "isochoric_heat_capacity_J_per_K_mol_atoms": {"50 K": 5.2, "100 K": 9.1, "200 K": 14.2, "298 K": 17.4, "600 K": 22.0, "1000 K": 23.7}, "isochoric_specific_heat_at_298_K_J_per_g_K": 0.42, "mean_on_site_force_constant_N_per_m": {"Ag": 64, "Pd": 336, "P": 954, "O": 350}, "rms_displacement_along_one_axis_at_298_K_Å": null, "rms_displacement_along_one_axis_at_0_K_Å": null, "rms_displacement_by_axis_at_298_K_Å": null}, "ground_state": {"method": "r²SCAN", "program": "dft", "energy_above_hull_meV_per_atom": 0, "magnetic_order": "none"}, "notes_on_the_results": {"notes": ["No mode is imaginary at the wavevectors that were calculated. Between them the interpolation dips to 16i cm⁻¹ in a few modes, which is probably its own error. Calculated directly at q = (1/2, 0, 0), where it gave 12i, the lowest mode is 9 cm⁻¹.", "The mode of 8 cm⁻¹ at the zone-boundary point q = (1, 0, 0) is within the calculation's noise of zero, and so might be imaginary.", "The zone's boundary is listed only where a wave doubles the cell. The softest mode there has 87% of its kinetic energy on Ag. Ag moves furthest.", "The displacements are unsettled and may be far off, and the sums at 50 to 200 K are less sure than the rest, since they rest on the longest waves, which the interpolation makes too soft.", "The dispersion's lines are in the reciprocal axes of the conventional cell, and run from Γ up to the wave that doubles the primitive cell. A point with * is interpolated, which is least sure for the lowest branches, and can make a real mode imaginary. At ζ = 0 the longitudinal modes have their shift for that direction. Here the interpolation may well make the lowest modes too soft."]}, "run_times": {"this_property": ["r²SCAN single point, 194 runs: from 12 s (24 atoms, 80 k-points) to 1.8 min (96 atoms, 18 k-points) on 16 vCPUs, summing to 2.3 h.", "r²SCAN DFPT permittivity and Born charges with their ground state (24 atoms, 50 k-points, further k-points of its own for the field's response): 45 s on 16 vCPUs (AMD EPYC).", "phonopy, phonon spectrum and thermal properties from given force constants (24 atoms): 12 s on 4 vCPUs (AMD EPYC).", "phonopy, phonon density of states from given force constants (24 atoms): 5 s on 4 vCPUs (AMD EPYC).", "phonopy, phonon dispersion from given force constants (24 atoms): 2 s on 4 vCPUs (AMD EPYC).", "Together these used 38 vCPU-hours."]}}